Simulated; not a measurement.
{"formula": "Sc3Zn9Ga2", "space_group": "Immm", "property": "Bader charges", "method": {"name": "r²SCAN, with Bader's analysis of the density", "program": "our DFT code", "known_error": "In our tests on over 100 crystals, our DFT code's and VASP's mean charges of an element differed by 0.01 e in the median, and by about 0.3 e at most, in perchlorates, where our DFT code's match a calculation with all the electrons."}, "notes": ["Sites are numbered by element in the order of the structure's list, and are given only where an element's atoms differ by 0.05 e or more.", "A Bader charge is not an oxidation state: in a salt it's usually smaller, and in an alloy it also counts how the atoms share the space.", "Our own script averages the atoms' charges, and gives any maximum of the density on a bond between two like atoms of a non-metal or metalloid to those atoms.", "Electrons between the atoms, as in an electride, count as an atom's unless the density has a maximum there."], "structure": {"cell": {"a": 4.087, "b": 9.334, "c": 11.888}, "sites": [["Sc", "2a", 0, 0, 0], ["Sc", "4i", 0, 0, 0.2976], ["Zn", "2d", 0.5, 0, 0.5], ["Zn", "8l", 0, 0.2788, 0.1443], ["Zn", "8l", 0, 0.3709, 0.3447], ["Ga", "4h", 0, 0.1882, 0.5]], "relaxed_in": "r²SCAN", "starting_structure": "a calculated one from the Alexandria database"}, "values": {"mean_charges_e": {"Sc": 1.54, "Zn": -0.43, "Ga": -0.39}, "charges_of_unlike_sites_e": {"Zn1": -0.18, "Zn2": -0.36, "Zn3": -0.56}, "mean_basin_volumes_Å3": {"Sc": 12.2, "Zn": 17.2, "Ga": 17.9}}, "ground_state": {"method": "r²SCAN", "program": "our DFT code", "energy_above_hull_meV_per_atom": 57, "magnetic_order": "none"}, "run_times": {"this_property": ["Our DFT code, r²SCAN single point with Bader charges (14 atoms, 432 k-points): 18 s on 16 vCPUs (AMD EPYC)."]}}